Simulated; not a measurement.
{"step": "CH2OH* → CHOH* + H*", "face": "Mo₅Si₃(110)", "about": "Part of a network of reactions for the thermal atomic layer deposition of Mo5Si3 on itself. The slab was cut from the crystal at rev-vdW-DF2's lattice (a = 9.661, c = 4.905 Å), and is 6.8 Å thick, with its lowest 39% of atoms held and Si outermost. In rev-vdW-DF2 it had the lowest surface energy of 18 endings of 3 low-index faces that aren't polar, each in its smallest cell, at chemical potentials midway between those of the film's equilibria with its two neighbouring solids. In rev-vdW-DF2's tests of this slab with Cl, CO and an adatom, a finer k-mesh than the energies' moved an energy of adsorption by up to 0.01 eV (0.7%), a wider cell (where the site was the same) by 0.010 eV (0.5%), and more held layers by 0.11 eV (5.8%), where the percentages are of those energies' mean size.", "method": "Plane-wave PAW DFT in our DFT code. rev-vdW-DF2 made the structures and vibrations, from starts that learned potentials proposed, and r²SCAN+rVV10, optB88-vdW and RPBE are single points on those structures. optB88-vdW is close kin to rev-vdW-DF2, so their agreement shows little, and RPBE has no dispersion, so it binds large fragments too weakly. A star marks what is adsorbed. Each fragment is alone in its cell on a clean face, where a film that grows is crowded and rough. Energies are electronic, with no zero-point energy unless they say so. The slab is Mo30Si24, with its lowest 21 atoms held, in a cell of 1.01 nm² by 22.5 Å, with a dipole correction. Its k-mesh is 2×2 shifted for structures and 3×3 for energies, which are extrapolated from a Gaussian smearing of 0.2 eV. Each energy had a search for lower electronic states. rev-vdW-DF2's also tested for a magnet, and the other methods have spin only where it found one. Wavenumbers are with the slab held still, so by the reduced mass the stretch of a bond to one of its atoms is too low, by up to about half where that atom is much the lighter. Reactants and products are each at their lowest found, and apart, from runs that aren't among those timed here. Atoms count as bonded within 1.22 times the sum of their covalent radii plus 0.1 Å, and hollows of different stacking aren't told apart.", "search": "The learned potential PET-MAD began 18 scans and 40 guesses with the bonds half made, and refined the lowest, which it also tried at 24 other places. Another learned potential climbed from 32 copies of the lowest tops. DFT tried 4 of the lowest paths, and a lower one may exist. Moves between sites and conformers are taken to be faster than the step. One calculator jumped between all these structures, which is the likely cause of any warning on its trajectory's energy.", "known_errors": ["Against 15 barriers of small molecules on Ru, Rh, Ir and NiAl, derived from measurements (three are those of functionals that match molecular beams, one of them RPBE), the mean absolute error was 0.41 eV (46% of the mean size) in rev-vdW-DF2, 0.50 (55%) in r²SCAN+rVV10, 0.35 (39%) in optB88-vdW and 0.16 (18%) in RPBE. On average rev-vdW-DF2 put the 7 from the gas 0.56 eV (77%) too low, the 5 splittings on the surface 0.29 eV (31%) too low and the 3 recombinations 0.28 eV (22%) too high. In rev-vdW-DF2, 29 differences between them of over 0.2 eV (0.87 on average) were 58% off, and 86% had the right sign. So rev-vdW-DF2 missed our pass mark (0.2 eV and 25%, with differences under 50% off and 85% right in sign). RPBE met it. Trends between faces are barely tested. No measured case had a halogen, a precursor or a large ligand, or was on Mo or a silicide.", "A random 162 steps were searched again on PET-MAD alone, about three times as hard and from another seed. In rev-vdW-DF2 its top was over 0.1 eV lower (about 14% of a typical barrier) in 24, and that much higher in 11. Only 10 of the lower ones were converged saddles that lead to the products, and those were at most 0.5 eV lower.", "As a test of the program alone, VASP made r²SCAN+rVV10 single points on the same structures for 1099 steps of smaller fragments without spin. Its barriers differed from our DFT code's by a mean 0.004 eV (0.6% of their mean size), and by at most 0.03."], "outcome": "The top is a saddle that was converged on DFT's forces, with a negative curvature along its mode. DFT relaxations from its two sides gave the structures before and after it. Those could stop at 0.05 eV/Å, so either may be a shelf and no true minimum.", "top_above_the_reactants_eV": {"rev-vdW-DF2": 0.66, "r²SCAN+rVV10": 0.71, "optB88-vdW": 0.71, "RPBE": 0.56, "range": "0.15 eV, 23% of their mean size (0.05 eV without RPBE)"}, "reaction_energy_eV": {"rev-vdW-DF2": 0.0, "r²SCAN+rVV10": -0.01, "optB88-vdW": 0.05, "RPBE": 0.09, "range": "0.10 eV, of values near zero (0.06 eV without RPBE)", "signs": "too near zero to tell"}, "rates": {"about": "By transition-state theory, at kT/h over the highest in free energy of the top and the two sides, with no tunnelling, diffusion or count of equivalent paths. Where two fragments meet, a constant is per site, and is to be multiplied by both coverages. The adsorbate's atoms vibrate harmonically on a rigid slab, with imaginary modes and those under 50 cm⁻¹ raised to that, which understates the entropy of what is loosely bound.", "°C": [200, 300, 400], "forward": {"rev-vdW-DF2_zero_point_change_to_the_top_eV": -0.16, "rev-vdW-DF2_prefactor_over_the_top_at_300_°C_per_s": "1.1e+13", "log10_rate_constant_per_s": {"rev-vdW-DF2": [7.7, 8.7, 9.4], "r²SCAN+rVV10": [7.1, 8.2, 9.0], "optB88-vdW": [7.1, 8.2, 9.0], "RPBE": [8.7, 9.5, 10.1], "range": [1.6, 1.3, 1.1], "range_without_RPBE": [0.6, 0.5, 0.4]}}, "backward": {"rev-vdW-DF2_zero_point_change_to_the_top_eV": -0.02, "rev-vdW-DF2_prefactor_over_the_top_at_300_°C_per_s": "2.8e+13", "log10_rate_constant_per_s": {"rev-vdW-DF2": [6.6, 7.9, 8.7], "r²SCAN+rVV10": [5.8, 7.2, 8.2], "optB88-vdW": [6.5, 7.8, 8.7], "RPBE": [8.5, 9.4, 10.0], "range": [2.7, 2.2, 1.8], "range_without_RPBE": [0.8, 0.7, 0.5]}}}, "in_rev-vdW-DF2": {"apart": {"CH2OH*": "C to 1 Mo; O to 1 Mo", "CHOH*": "C to 2 Mo; O to 1 Si", "H*": "H to 2 Mo"}, "along_the_path": {"before": {"eV_against_the_top_on_the_structures_mesh": -0.5, "parting_C1–H3_Å": 1.19, "bonded": "C to 2 Mo; H to 1 Mo"}, "top": {"eV_against_the_top_on_the_structures_mesh": 0.0, "parting_C1–H3_Å": 1.96, "bonded": "C to 2 Mo; H to 1 Mo"}, "after": {"eV_against_the_top_on_the_structures_mesh": -0.02, "parting_C1–H3_Å": 2.25, "bonded": "C to 2 Mo; H to 1 Mo and 1 Si"}}, "at_the_top": {"bonds_to_the_slab_Å": {"C1–Mo(s)": [2.15, 2.31], "H3–Mo(s)": [1.77]}, "own_bonds_Å": {"C1–H2": 1.1, "C1–O4": 1.37, "O4–H5": 0.98}, "bader_charge_e": -0.61, "bader_charges_e": {"C1": 0.11, "H2": 0.04, "H3": -0.24, "O4": -1.05, "H5": 0.53}, "work_function_eV": {"clean": 4.92, "with_it": 4.98}, "d_band_centre_of_the_bonded_atoms_when_clean_eV": -0.32, "largest_move_of_a_slab_atom_Å": 0.22, "wavenumbers_cm-1": "517i 113 132 267 328 440 510 636 897 1059 1161 1355 1619 2965 3471", "structure_Å": "C1 0.00 0.00 0.96; H2 0.75 -0.57 1.53; H3 -0.69 -1.82 0.75; O4 -0.79 0.61 1.91; H5 -1.45 1.18 1.45; Mo(s) 0.73 0.96 -0.82; Mo(s) -1.06 -1.04 -0.80"}}, "run_times": ["a search for a fragment's poses with the learned potential PET-MAD (59 atoms): 212 s on 16 vCPUs (Intel Xeon).", "a search for a step's saddles with the learned potential PET-MAD (59 atoms): 839 s on 16 vCPUs (Intel Xeon).", "rev-vdW-DF2 search for a saddle and its ends in our DFT code, with the learned potential PET-MAD choosing the steps, 2 runs (59 atoms): 361 to 972 s each on 16 vCPUs (AMD EPYC, Intel Xeon).", "rev-vdW-DF2 relaxation of a slab in our DFT code (54 atoms): 20 s on 16 vCPUs (AMD EPYC).", "rev-vdW-DF2 single point on a slab in our DFT code, with a search for lower electronic states, 3 runs (54 to 59 atoms): 14 to 258 s each on 16 vCPUs (AMD EPYC, Intel Xeon).", "r²SCAN+rVV10 single point on a slab in our DFT code, with a search for lower electronic states, 2 runs (54 to 59 atoms): 77 to 105 s each on 16 vCPUs (AMD EPYC, Intel Xeon).", "optB88-vdW single point on a slab in our DFT code, with a search for lower electronic states, 2 runs (54 to 59 atoms): 19 to 46 s each on 16 vCPUs (AMD EPYC, Intel Xeon).", "RPBE single point on a slab in our DFT code, with a search for lower electronic states, 2 runs (54 to 59 atoms): 16 to 50 s each on 16 vCPUs (AMD EPYC).", "searches for saddles and their ends with a learned potential, and not DFT (59 atoms): 6 s on one shared H100.", "rev-vdW-DF2 force constants of an adsorbate by finite differences in our DFT code (59 atoms): 906 s on 16 vCPUs (Intel Xeon)."]}